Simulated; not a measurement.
{"formula": "ZrPd2Zn3", "space_group": "P4mm", "property": "optical response and colour of a metal", "method": {"name": "r²SCAN", "program": "dft", "known_error": "In our tests on 21 metals, its reflectance near 633 nm missed the measured one by 4 percentage points in the median, but by 19 to 28 in copper, TiN and AuAl₂, and in an earlier test by 38 in VN."}, "notes": ["The spectrum is that of independent particles, without local fields or spin–orbit coupling. The free electrons' damping isn't calculated, but taken as 0.1 eV. The transitions between bands are smeared by 0.1 eV, and their lifetimes, which would smooth peaks and dips, are left out.", "A reflectance is a flat surface's at normal incidence, and the colour is that of its mirror reflection in daylight. They and ε are means over polarisations. The film is free-standing and has that mean ε, and the sunlight is AM1.5G. The sphere is far smaller than the wavelength, and a value for a range is a mean over photon energy. The dip is the lowest clear local minimum from 390 to 750 nm, and its place is only rough.", "These are the figures of the magnetic order that is given, and can change much with that order. The plasma energy and colour can be far off if the moments are false.", "The lowest plasmon is taken as the first energy at which ε₁ rises through zero with an ε₂ under 2, or under 5 if that zero is sharp. The strongest peak of energy loss can lie far higher. Over 8 eV ε₁ often grazes zero, so the plasmon can be many eV wide, and another zero could have counted. Its energy hasn't been tested against measurement."], "caution": "The crystal's structure or ground state is in some doubt; see the notes after the results.", "structure": {"cell": {"a": 3.179, "c": 9.21}, "sites": [["Zr", "1a", 0, 0, 0], ["Pd", "1a", 0, 0, 0.3537], ["Pd", "1b", 0.5, 0.5, 0.8043], ["Zn", "1a", 0, 0, 0.6561], ["Zn", "1b", 0.5, 0.5, 0.2029], ["Zn", "1b", 0.5, 0.5, 0.5009]], "relaxed_in": "r²SCAN", "starting_structure": "a calculated one from the Open Quantum Materials Database"}, "values": {"unscreened_plasma_energy_of_free_electrons_eV": 5.23, "least_unscreened_plasma_energy_over_polarisations_eV": 4.32, "polarisation_of_plasmon_and_onset": "across c", "lowest_plasmon_eV": 12.58, "interband_onset_eV": null, "reflectance_percent": {"450 nm": 44, "550 nm": 53, "633 nm": 60, "650 nm": 61}, "permittivity_at_633_nm": {"ε1": -6.8, "ε2": 12}, "dip_in_reflectance": {"wavelength_nm": 400, "reflectance_percent": 39}, "interband_ε2": {"0.5 eV": 117, "0.75 eV": 55, "1 eV": 41, "1.25 eV": 23, "1.5 eV": 15, "2 eV": 11, "3 eV": 9.1, "5 eV": 6.9}, "plasmonic_quality_−ε1/ε2_at_633_nm": 0.57, "colour_CIELAB": {"L*": 78, "a*": 3, "b*": 9, "C*": 10}, "sunlight_absorbed_by_an_opaque_piece_percent": 34, "daylight_through_a_10_nm_film_percent": 37, "width_of_hyperbolic_range_eV": 0.0, "absorption_of_a_small_sphere_in_water_um2_per_um3": {"400 to 700 nm": 24, "700 to 1350 nm": 4.6}, "mean_interband_ε2_from_800_to_2500_nm": 43}, "ground_state": {"method": "r²SCAN", "program": "dft", "energy_above_hull_meV_per_atom": 101, "magnetic_order": "ferromagnetic", "kind_of_order_is_decided_in_this_method": false}, "notes_on_the_results": {"notes": ["The free electrons' plasma energy is 5.23 eV (5.6 across c and 4.3 along c). The plasmon is given for light polarised across c, where the crystal conducts best. That polarisation's ε₁ first rises through zero at 3.03 eV, but with an ε₂ of 10 that is too damped to count as a plasmon. The lowest zero that is sharp, or has little loss, is the plasmon at 12.58 eV.", "Up to 8 eV, the mean ε₂ of the transitions between bands has a local peak of 11 at 3.7 eV. For light polarised across c, the ε₂ of the transitions between bands is already over 1 at 0.3 eV, the lowest energy that is looked at, so no onset is given. A clear window, in which it stays under 1 just above the plasmon, is looked for only where the plasmon lies under 5 eV.", "At 633 nm, by axis, ε is −4.9 + 13i across c and −11 + 10i along c. Depending on the polarisation, it reflects 56% across c and 70% along c, a contrast of 14 points.", "The absorption of a small sphere of it in water has no strong, clear peak between 0.5 and 5 eV, but rises to 71 μm² per μm³ by 5 eV. The sphere's plasmon needs ε₁ near −3.5 and a small ε₂.", "From 4.05 eV to 4.62 eV, ε₁ is negative for one polarisation and positive for another, and that is the widest of several such stretches. But to count as hyperbolic it has to be larger in size than ε₂ in both, and no such range is 0.05 eV wide. Within that stretch it comes nearest at 4.44 eV, where ε is −3.1 + 9.9i across c and 1.1 + 8.2i along c.", "The remaining notes are on the crystal's structure and ground state.", "The magnetic order is undecided, since the lowest states are too close to rank with confidence. DFT often gives a metal weak moments that the real one lacks, so this one's may not be real."]}, "run_times": {"this_property": ["r²SCAN single point with independent-particle optics (6 atoms, 968 k-points, 484-point k-mesh for the optics, 89 bands, k·p interpolation between the k-points, spin-polarised): 3.3 min on 4 vCPUs (AMD EPYC)."]}}